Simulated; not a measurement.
{"formula": "Ba6Zn5Ga", "space_group": "Cmmm", "property": "relaxed structure and formation energy", "method": {"name": "r²SCAN", "program": "dft", "known_error": "On alloys and other crystals with few anions or none in our tests, it missed measured formation enthalpies by 0.05 eV per atom and volumes by 1.5% on average. Its competing phases and elements may have used any of our builds. Put on one zero, their energies agreed within 0.13 meV per atom in nine of ten, but about one magnetic run in fifty ended in another state."}, "notes": ["A learned potential took the relaxation's first steps, and DFT finished it. No distortion of lower symmetry was looked for, except any that an order of spins or orbitals brings, so the crystal may be unstable against one.", "The hull is built from a list of measured and predicted phases of these elements, in the same method. Most of those were relaxed by a learned potential and then loosely by DFT, which in a few left the potential's cell as it was.", "The states at the Fermi level are averaged over about 0.1 eV.", "A label such as Ba1 counts that element's sites, in the structure's order.", "The formation energy is relative to bcc Ba, hcp Zn and α-Ga.", "Our list of phases has no other structure of this formula, so none was compared."], "values": {"formation_energy_eV_per_atom": -0.199, "energy_above_hull_meV_per_atom": 43, "cohesive_energy_eV_per_atom": 2.07, "band_gap_eV": 0.0, "states_at_fermi_level_per_eV_per_atom": 0.65, "unenhanced_sommerfeld_coefficient_mJ_per_K2_per_mol_of_atoms": 1.52, "density_g_per_cm3": 4.98, "volume_Å3_per_atom": 33.93, "magnetic_order": "none", "dimensions_of_bonding": 3, "is_polar": false, "nearest_neighbours_Å": {"Ba–Zn": 3.49, "Ba–Ga": 3.52}, "neighbours": {"Ba1": "6 Zn (2 at 3.49, 2 at 3.53 and 2 at 3.54 Å), 2 Ga at 3.53 Å and 6 Ba (4 at 4.07, 1 at 4.09 and 1 at 4.10 Å)", "Ba2": "1 Ga at 3.52 Å, 7 Zn (4 at 3.53, 2 at 3.54 and 1 at 3.57 Å) and 6 Ba (3 at 4.07, 2 at 4.08 and 1 at 4.12 Å)", "Zn1": "8 Ba at 3.53 Å [cube]", "Zn2": "8 Ba (2 at 3.53 and 6 at 3.54 Å)", "Zn3": "8 Ba (2 at 3.49, 4 at 3.53 and 2 at 3.57 Å)", "Ga": "8 Ba (4 at 3.52 and 4 at 3.53 Å)"}, "lowest_mixture_of_other_formulas": [{"formula": "Ba2Zn3", "space_group": "Immm", "share_of_atoms": 0.536, "formation_energy_eV_per_atom": -0.215, "structure_is_from": "Alexandria"}, {"formula": "Ba2Zn", "space_group": "I4/mmm", "share_of_atoms": 0.286, "formation_energy_eV_per_atom": -0.149, "structure_is_from": "the Materials Project"}, {"formula": "Ba8Ga7", "space_group": "P2_13", "share_of_atoms": 0.179, "formation_energy_eV_per_atom": -0.468, "structure_is_from": "the Materials Project"}], "energy_above_that_mixture_meV_per_atom": 43}, "structure": {"cell": {"a": 5.758, "b": 17.272, "c": 8.189}, "sites": [["Ba", "4k", 0, 0, 0.2502], ["Ba", "8n", 0, 0.3338, 0.2513], ["Zn", "2b", 0.5, 0, 0], ["Zn", "4i", 0, 0.1674, 0], ["Zn", "4j", 0, 0.164, 0.5], ["Ga", "2c", 0.5, 0, 0.5]], "relaxed_in": "r²SCAN", "before_relaxation": {"source": "a calculated one from the Alexandria database", "space_group": "Cmmm", "cell": {"a": 5.795, "b": 17.369, "c": 8.259}, "sites": [["Ba", "4k", 0, 0, 0.2503], ["Ba", "8n", 0, 0.3338, 0.2509], ["Zn", "2b", 0.5, 0, 0], ["Zn", "4i", 0, 0.1675, 0], ["Zn", "4j", 0, 0.1644, 0.5], ["Ga", "2c", 0.5, 0, 0.5]]}}, "notes_on_the_results": {"notes": ["The relaxed crystal is itself among the listed phases, one from Alexandria.", "No lower state came from starting with parallel or opposed spins."]}, "run_times": {"relaxation_and_ground_state": ["The learned potential PET-MAD, first guess at the structure, which DFT may not use (12 atoms): 14 s on 4 vCPUs (AMD EPYC).", "r²SCAN single point, 8 runs (12 atoms): from 13 s (72 k-points, light settings) to 38 s (72 k-points, spin-polarised, light settings) on 4 vCPUs (AMD EPYC), summing to 4.1 min.", "r²SCAN single point, 3 runs: from 11 s (12 atoms, 216 k-points) to 21 s (24 atoms, 36 k-points, spin-polarised, light settings) on 16 vCPUs, summing to 48 s.", "r²SCAN relaxation, 2 runs (12 atoms, 4 steps): 17 s (120 k-points) and 25 s (216 k-points) on 16 vCPUs (AMD EPYC).", "r²SCAN single point with band energies (12 atoms, 144 k-points, bands at 118 k-points): 23 s on 16 vCPUs (AMD EPYC).", "Together these used 47 vCPU-minutes."]}}